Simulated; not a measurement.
{"formula": "NaPb2PuCl8", "space_group": "P2/m", "property": "orbital make-up of the electronic states", "method": {"name": "r²SCAN+U (U = 1 eV on Pu), with Löwdin's projections of the states", "program": "dft", "known_error": "We haven't tested it with a U on an f shell, and without a U another choice of orbitals often changes a share by 10 to 60% of itself, and typically moves a centre by 0.1 eV, or by 0.3 for an early metal's d and 0.7 for a metal's p."}, "notes": ["The DFT code projects the states on free atoms' orbitals, made orthogonal by Löwdin's method, and our own script averages over energy, so counts and shares are approximate.", "A shell's centre is the mean energy of the middle 80% of its filled states, over all its element's atoms, and its marks are the means around their 10% and 90% points. Its count includes its share of the bonds, so a formally empty shell has one too.", "Energies are from the valence-band top, and states are counted down to −12 eV, or −17 for Pb 6s, Pb 6p, Pu 6d and Cl 3p. A shell may have gaps between its marks, so its centre is a mean and needn't be a level. Weight in a distant band can pull a mark far out, and the centre too.", "The U lowers the filled states of the shell that it acts on and raises the empty ones, so these figures depend on its size.", "In reality the 5f states of Pu are much changed by spin–orbit coupling and by correlation, which are left out, so their figures are only a rough guide.", "The shares of the highest filled and the lowest empty state are means over any states that are degenerate with them. Those within 0.3 eV can differ, since a flatter band nearby can outweigh that state.", "The rest of the states lies in shells that aren't named, such as most elements' outer s, or in no orbital, as between the atoms. Most metals' empty p shells aren't projected on, so their neighbours' counts and shares take in part of that weight.", "The d shell of Pu is wide enough to take in part of the neighbours' states, so its weight in the filled states can be too high.", "These states are calculated without spin–orbit coupling, which would split Pb 6p.", "The remaining notes are on the crystal's structure and ground state.", "With spin–orbit coupling a gap in r²SCAN+U is usually too narrow, so it needn't be nearer the real one than the gap without.", "r²SCAN+U can choose the wrong magnetic order, or give one to a crystal that really has none."], "caution": "The crystal's structure or ground state is in some doubt; see the notes after the results.", "structure": {"cell": {"a": 6.451, "b": 8.656, "c": 6.66, "beta": 90.27}, "sites": [["Na", "1a", 0, 0, 0], ["Pb", "2l", 0.5, 0.2394, 0.5], ["Pu", "1b", 0, 0.5, 0], ["Cl", "2m", 0.2628, 0, 0.6632], ["Cl", "2n", 0.2439, 0.5, 0.6657], ["Cl", "4o", 0.2289, 0.258, 0.15]], "relaxed_in": "r²SCAN+U (U = 1 eV on Pu)", "starting_structure": "a calculated one from the Alexandria database"}, "values": {"filled_shells": {"Pb 6s": {"electrons_per_atom": 2.0, "centre_eV": -6.6, "lower_mark_eV": -8.1, "upper_mark_eV": -1.2}, "Pb 6p": {"electrons_per_atom": 1.2, "centre_eV": null, "lower_mark_eV": null, "upper_mark_eV": -2.5}, "Pu 6d": {"electrons_per_atom": 1.7, "centre_eV": null, "lower_mark_eV": null, "upper_mark_eV": -2.3}, "Pu 5f": {"electrons_per_atom": 5.2, "centre_eV": -0.49, "lower_mark_eV": -2.2, "upper_mark_eV": 0.0}, "Cl 3p": {"electrons_per_atom": 5.5, "centre_eV": -2.51, "lower_mark_eV": -3.6, "upper_mark_eV": -1.5}}, "shares_within_0.3_eV_of_the_valence_band_top_percent": {"Pu 5f": 89, "Cl 3p": 9, "the rest": 1}, "shares_within_0.3_eV_of_the_conduction_band_bottom_percent": {"Pu 5f": 92, "Cl 3p": 5, "Pb 6p": 1, "the rest": 2}, "shares_of_the_highest_filled_state_percent": {"Pu 5f": 99, "Cl 3p": 1}, "shares_of_the_lowest_empty_state_percent": {"Pu 5f": 93, "Pb 6p": 3, "Cl 3p": 2, "the rest": 2}, "other_spins_edge_below_the_valence_band_top_eV": 0.77, "other_spins_edge_above_the_conduction_band_bottom_eV": 1.3, "top_and_bottom_have_opposite_spins": false}, "ground_state": {"method": "r²SCAN+U", "program": "dft", "energy_above_hull_meV_per_atom": 37, "magnetic_order": "ferromagnetic", "kind_of_order_is_decided_in_this_method": false}, "notes_on_the_results": {"notes": ["Part of Pb 6p lies far down, among the s bands, which pull its lower mark down to −14.7 eV, and can pull its centre too, which comes out at −4.91 eV, so neither is given as a value.", "Part of Pu 6d lies far down, among the s bands, which pull its lower mark down to −14.9 eV, and can pull its centre too, which comes out at −5.76 eV, so neither is given as a value.", "The remaining notes are on the crystal's structure and ground state.", "The ground state's moments on plutonium are the spins alone, without the orbital moments that spin–orbit coupling brings. The real moments on plutonium, and their order, may be quite different, or they may vanish.", "The magnetic order is undecided, since the lowest states are too close to rank with confidence.", "The electrons with a U may settle in several states, and this is the lowest that a search found in this cell."]}, "run_times": {"this_property": ["r²SCAN+U single point with density of states (12 atoms, 48 k-points, 567-point k-mesh for the density of states, spin-polarised): 88 s on 16 vCPUs (Intel Xeon)."]}}